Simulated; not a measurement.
{"formula": "Ag2UO2F4", "space_group": "C2/m", "property": "refractive index and optical absorption", "method": {"name": "r²SCAN by independent particles, moved to HSE06's gap, without excitons, local fields, phonons or spin–orbit coupling", "program": "dft", "known_error": "In our tests on 54 crystals with direct gaps over 1.2 eV, it missed the refractive index measured below the gap by 3% on average, while Abbe numbers were about a quarter too high, and absorption near the edge was often only half the measured."}, "notes": ["The onsets share the error of HSE06's gap.", "Coordinates of k are in the reciprocal axes of the conventional cell.", "The remaining notes are on the crystal's structure and ground state.", "Where empty 5f levels set the gap, that in r²SCAN can be far narrower than a hybrid functional's, and we haven't tested it against measurement.", "With spin–orbit coupling a gap in r²SCAN is usually too narrow, so it needn't be nearer the real one than the gap without."], "caution": "Some of these results are doubtful; see the notes after them.", "values": {"refractive_index_at_long_wavelengths": 1.86, "electronic_permittivity": 3.46, "refractive_index_at_589_nm": 1.91, "refractive_index_at_589_nm_by_polarisation": {"at 36° from a": 1.79, "along b": 1.88, "at 45° from c": 2.04}, "birefringence_at_long_wavelengths": 0.24, "birefringence_at_589_nm": 0.246, "abbe_number": 25, "onset_of_direct_absorption_at_1_per_μm_eV": 3.74, "onset_above_band_gap_eV": 0.12, "onset_of_direct_absorption_at_10_per_μm_eV": 3.92, "direct_absorption_at_589_nm_per_μm": 0, "efficiency_of_an_ideal_solar_cell_0.5_μm_thick_by_direct_absorption_percent": 0.4}, "structure": {"cell": {"a": 9.833, "b": 6.408, "c": 4.077, "beta": 98.73}, "sites": [["Ag", "4i", 0.3596, 0, 0.645], ["U", "2a", 0, 0, 0], ["O", "4i", 0.1293, 0, 0.3715], ["F", "8j", 0.1067, 0.2813, 0.8444]], "relaxed_in": "r²SCAN", "starting_structure": "a calculated one from the Alexandria database"}, "ground_state": {"method": "r²SCAN", "program": "dft", "energy_above_hull_meV_per_atom": 15, "magnetic_order": "none"}, "notes_on_the_results": {"notes": ["Every transition is moved up by 1.88 eV, which makes the least direct gap 3.72 eV, as in HSE06. The band gap in HSE06 is 3.62 eV, and without phonons nothing is absorbed between the two.", "The transition across r²SCAN's least direct gap, at the zone-boundary point k = (0.5, 0.5, 0), is forbidden or nearly so: its Kane energy 2|p|²/m is under 0.01 eV. No transition at that point up to 3.0 eV higher has a mean Kane energy of 1 eV.", "The polarisations' onsets lie close together: their spread, from where one reaches 1 per μm to where all do, is 0.04 eV.", "Up to 11 eV, the mean ε₂, smoothed by 0.1 eV, has peaks of 1.7 at 4.6 eV, 2.0 at 6.3 eV, 3.4 at 8.0 eV and 3.4 at 8.9 eV.", "The shift exceeds the gap that it corrects, so the strength of the absorption near the edge is uncertain. With an empty 5f shell, the real absorption can begin far under HSE06's gap. UO₃'s begins about 1 eV under it (Wei et al., Chem. Sci. 16, 6744, 2025), and uranyl salts absorb from 2.5 eV (Skrodzki et al., Sci. Rep. 8, 11629, 2018), though our HSE06 gives UO₂F₂ a gap of 5.0 eV. If p, d or f levels of uranium form a band edge, spin–orbit coupling mixes them, which can brighten a weak or forbidden transition, though not one that parity forbids. r²SCAN misplaces the f levels of uranium, so the transitions from or to them are unreliable.", "Spin–orbit coupling, which is left out, narrows the least direct gap by 0.24 eV, and may move the onsets by as much.", "A uranyl group also absorbs light from about 2.5 eV (Skrodzki et al., 2018, Sci. Rep. 8, 11629), by an excitation within the group, which a band gap leaves out."]}, "run_times": {"this_property": ["HSE06 single point with band energies (9 atoms, 72 k-points, bands at 5 k-points): 88 s on 16 vCPUs (Intel Xeon).", "r²SCAN single point with independent-particle optics (9 atoms, 147 k-points, 86 bands, k·p interpolation between the k-points): 45 s on 4 vCPUs (Intel Xeon).", "r²SCAN single point with independent-particle optics (9 atoms, 147 k-points, 1 k-point for the optics, 26 empty bands): 21 s on 4 vCPUs (Intel Xeon).", "Together these used 28 vCPU-minutes."]}}